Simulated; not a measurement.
{"material": "amorphous Y₀.₇Hf₀.₃O₁.₆₅ on InGaAs₂", "family": "amorphous insulators on silicon, germanium and other cubic channels", "design": {"channel": "InGaAs2", "host": "Y", "guest": "Hf", "share": 0.3, "nitrogen": 0}, "what": "one periodic stack of amorphous Y₀.₇Hf₀.₃O₁.₆₅ and InGaAs₂(001), with two interfaces", "formula": "Ga24Hf15In24Y36As40O96", "method": "A stack is periodic, with two abrupt interfaces on InGaAs₂(001), and has no native oxide, interlayer, hydrogen or fixed charge. Both of the channel's faces end in Ga and In. The insulator has just enough extra anions to take the electrons of the faces' cut bonds. The channel is an unstrained, ordered cell of eight atoms, and not a random alloy. The insulator was melted and quenched between the faces by the learned potential PET-MAD, with every mass set to 25 u, under restraints that keep the channel whole, its back bonds free of anions, the anions apart and the film unpolarised. Then r²SCAN relaxed it for up to about eight steps at one k-point, with the channel's inner planes held, and lined up the two sides by the potentials at their atoms. The insulator's edges are medians over 6 cells of the glass alone, which PET-MAD quenched and r²SCAN relaxed. They are from PBE0 with 1/ε∞ of exact exchange, in one snapshot of PET-MAD's zero-point and 300 K vibrations. The channel's edges are HSE06's at r²SCAN's lattice, with the valence edge raised as spin–orbit coupling raises r²SCAN's. The code is our DFT code, but for the channel's lattice and spin–orbit shift and the glass's ε∞, which are VASP's.", "check_against_measurements": {"summary": "This method failed its check, against internal photoemission from one group on 12 channels and photoemission from seven groups on silicon. Between channels, a change in the insulator's conduction edge over the channel's valence edge was 0.68 eV off (root mean square), where 0.5 was allowed and predicting no change gives 0.70. A change of insulator was 0.69 eV off for electrons, against 0.64, and 0.87 for holes, against 0.92. Without silica, both were about twice as far off as predicting no change. Against internal photoemission, the conduction edges of insulators other than silica lay 0.5 eV too low on silicon, on average, and 0.5 eV too high on germanium. Barriers for holes were 0.7 eV too high on average, and Al₂O₃'s and HfO₂'s on silicon 0.9 to 2.3 eV too high. Nine of the alloy channels weren't compared, SiGe among them. The channel's gap, which the barrier for electrons subtracts, is unchecked, as are the density, the permittivity and the bonds.", "properties": {}}, "caveats": ["The potential feels no long-range field, and it sets where the ions near the interface end up, and so the interface's dipole. Melting eight pairs again in r²SCAN moved their mean barriers by up to 0.7 eV, and the standard errors leave that out.", "A stack has a gap if r²SCAN gives it over 0.3 eV at its one k-point. The others are averaged in, and the mean is unsound if they are the majority.", "By our own rule, a cell is partly crystallised if its cations' strongest Bragg peak is over half a perfect crystal's. Glassy ones have 0.15 to 0.4 of it, and some lie between.", "The hybrid's gaps of these glasses can miss those of real films by about 2 eV either way. Silica's is 9.9 eV against a measured 8.9 (Afanas'ev and Stesmans, 2000)."], "this_stack": {"electron_barrier_ev": 2.95, "hole_barrier_ev": 2.421, "r2scan_gap_at_one_k_point_ev": 1.403}, "mean_of_all_stacks": {"electron_barrier_ev": 2.789, "hole_barrier_ev": 2.582, "percent_with_a_gap": 100.0}, "partly_crystallised": false, "strongest_bragg_peak_of_the_cations": 0.365, "mean_atom_of_the_channel_faces": {"bonds_to_insulator_anions": 2.188, "bonds_to_insulator_cations": 0.0, "bonds_along_the_face": 0.0, "share_with_under_four_bonds": 0.062}, "largest_force_left_ev_angstrom": 0.458, "quench_ps": 13.8, "structure_from_learned_potential": {"lattice_angstrom": [[11.782, 0.0, 0.0], [0.0, 11.782, 0.0], [0.0, 0.0, 32.022]], "sites_fractional": [["Ga", 0.0213, 0.0255, 0.4705], ["In", 0.2425, 0.2429, 0.4606], ["Ga", 0.1011, 0.4998, 0.4758], ["In", 0.2451, 0.7414, 0.4408], ["Ga", 0.5362, 0.0446, 0.4622], ["In", 0.7504, 0.2472, 0.4442], ["Ga", 0.5137, 0.5074, 0.4765], ["In", 0.7321, 0.7268, 0.459], ["As", 0.1149, 0.3734, 0.4129], ["As", 0.3934, 0.1335, 0.4145], ["As", 0.1115, 0.8945, 0.4149], ["As", 0.4053, 0.6151, 0.4174], ["As", 0.6026, 0.3862, 0.4153], ["As", 0.8972, 0.1132, 0.4128], ["As", 0.6136, 0.8806, 0.4195], ["As", 0.8969, 0.6228, 0.4192], ["Ga", 0.9988, 0.2496, 0.3671], ["In", 0.2579, 0.0082, 0.3682], ["Ga", 0.9936, 0.7504, 0.3693], ["In", 0.2528, 0.4984, 0.3686], ["Ga", 0.5001, 0.2552, 0.3675], ["In", 0.7502, 0.9954, 0.3688], ["Ga", 0.5052, 0.7537, 0.369], ["In", 0.7541, 0.5076, 0.3705], ["As", 0.1151, 0.125, 0.3219], ["As", 0.385, 0.375, 0.3219], ["As", 0.1151, 0.625, 0.3219], ["As", 0.385, 0.875, 0.3219], ["As", 0.6151, 0.125, 0.3219], ["As", 0.885, 0.375, 0.3219], ["As", 0.6151, 0.625, 0.3219], ["As", 0.885, 0.875, 0.3219], ["Ga", 0.0, 0.0, 0.2759], ["In", 0.25, 0.25, 0.2759], ["Ga", 0.0, 0.5, 0.2759], ["In", 0.25, 0.75, 0.2759], ["Ga", 0.5, 0.0, 0.2759], ["In", 0.75, 0.25, 0.2759], ["Ga", 0.5, 0.5, 0.2759], ["In", 0.75, 0.75, 0.2759], ["As", 0.1151, 0.375, 0.23], ["As", 0.385, 0.125, 0.23], ["As", 0.1151, 0.875, 0.23], ["As", 0.385, 0.625, 0.23], ["As", 0.6151, 0.375, 0.23], ["As", 0.885, 0.125, 0.23], ["As", 0.6151, 0.875, 0.23], ["As", 0.885, 0.625, 0.23], ["Ga", 0.0, 0.25, 0.184], ["In", 0.25, 0.0, 0.184], ["Ga", 0.0, 0.75, 0.184], ["In", 0.25, 0.5, 0.184], ["Ga", 0.5, 0.25, 0.184], ["In", 0.75, 0.0, 0.184], ["Ga", 0.5, 0.75, 0.184], ["In", 0.75, 0.5, 0.184], ["As", 0.1151, 0.125, 0.138], ["As", 0.385, 0.375, 0.138], ["As", 0.1151, 0.625, 0.138], ["As", 0.385, 0.875, 0.138], ["As", 0.6151, 0.125, 0.138], ["As", 0.885, 0.375, 0.138], ["As", 0.6151, 0.625, 0.138], ["As", 0.885, 0.875, 0.138], ["Ga", 0.0036, 0.9972, 0.0934], ["In", 0.2527, 0.25, 0.0896], ["Ga", 0.0025, 0.4948, 0.0932], ["In", 0.2548, 0.7491, 0.0908], ["Ga", 0.503, 0.9953, 0.0908], ["In", 0.75, 0.2504, 0.09], ["Ga", 0.4955, 0.5019, 0.0907], ["In", 0.7562, 0.7419, 0.0942], ["As", 0.1231, 0.3899, 0.0441], ["As", 0.3765, 0.1109, 0.0422], ["As", 0.1132, 0.8734, 0.0446], ["As", 0.3808, 0.6263, 0.0408], ["As", 0.6099, 0.3761, 0.0441], ["As", 0.895, 0.1193, 0.0458], ["As", 0.6302, 0.8697, 0.0488], ["As", 0.8683, 0.5977, 0.0478], ["Ga", 0.0135, 0.2488, 0.0033], ["In", 0.2127, 0.021, 0.9913], ["Ga", 0.986, 0.728, 0.0115], ["In", 0.213, 0.5466, 0.9892], ["Ga", 0.5006, 0.2367, 0.0006], ["In", 0.7977, 0.9573, 0.0039], ["Ga", 0.5119, 0.7523, 0.0004], ["In", 0.71, 0.5168, 0.9901], ["O", 0.9335, 0.0959, 0.7339], ["Y", 0.0819, 0.5125, 0.5945], ["O", 0.7046, 0.369, 0.5553], ["Y", 0.028, 0.0065, 0.6833], ["O", 0.2764, 0.6182, 0.7256], ["O", 0.5638, 0.4506, 0.757], ["O", 0.1346, 0.4087, 0.6558], ["O", 0.7613, 0.5707, 0.5819], ["O", 0.5944, 0.6489, 0.9664], ["O", 0.3222, 0.4194, 0.7803], ["Hf", 0.8025, 0.1845, 0.6863], ["O", 0.5469, 0.5273, 0.8753], ["Hf", 0.289, 0.0075, 0.8804], ["O", 0.3743, 0.9834, 0.5911], ["O", 0.8841, 0.8469, 0.8893], ["O", 0.0417, 0.2615, 0.8162], ["O", 0.8184, 0.7185, 0.5201], ["O", 0.2033, 0.9672, 0.8243], ["Y", 0.4692, 0.4832, 0.9321], ["O", 0.1199, 0.7461, 0.8719], ["O", 0.2454, 0.1899, 0.7711], ["O", 0.5317, 0.6767, 0.7959], ["Y", 0.0084, 0.2894, 0.5247], ["Y", 0.2584, 0.2771, 0.9324], ["O", 0.0533, 0.6965, 0.5755], ["Hf", 0.7481, 0.743, 0.5792], ["Y", 0.9476, 0.7127, 0.8349], ["Y", 0.7353, 0.7542, 0.9225], ["O", 0.4744, 0.8796, 0.97], ["O", 0.3295, 0.8359, 0.7744], ["Y", 0.4719, 0.7327, 0.7265], ["O", 0.6069, 0.8803, 0.8909], ["O", 0.5729, 0.1232, 0.576], ["O", 0.4462, 0.4787, 0.5272], ["O", 0.0453, 0.9324, 0.6156], ["O", 0.1618, 0.1166, 0.6569], ["Y", 0.6057, 0.4923, 0.6921], ["O", 0.3068, 0.5071, 0.598], ["O", 0.8992, 0.8221, 0.9763], ["Y", 0.9422, 0.4319, 0.8175], ["O", 0.1474, 0.3317, 0.572], ["O", 0.9929, 0.4964, 0.519], ["O", 0.5886, 0.438, 0.6252], ["O", 0.9102, 0.1642, 0.5586], ["Y", 0.7957, 0.4956, 0.5183], ["O", 0.0971, 0.1548, 0.4868], ["O", 0.5646, 0.879, 0.7564], ["Hf", 0.5736, 0.1331, 0.8318], ["O", 0.1828, 0.954, 0.929], ["O", 0.1376, 0.6519, 0.4794], ["O", 0.3232, 0.3924, 0.8809], ["O", 0.1387, 0.4257, 0.9365], ["Y", 0.7823, 0.7994, 0.696], ["O", 0.8998, 0.3161, 0.9718], ["O", 0.4111, 0.8821, 0.6924], ["O", 0.1921, 0.976, 0.7263], ["O", 0.9892, 0.8247, 0.6958], ["O", 0.411, 0.3256, 0.966], ["Y", 0.0039, 0.7433, 0.5147], ["O", 0.9048, 0.5942, 0.7863], ["O", 0.1353, 0.4621, 0.8294], ["O", 0.8094, 0.5814, 0.9396], ["O", 0.9815, 0.9297, 0.5131], ["Hf", 0.312, 0.3742, 0.552], ["O", 0.6647, 0.6632, 0.7171], ["O", 0.6599, 0.2868, 0.7111], ["O", 0.6452, 0.1256, 0.8887], ["Y", 0.3015, 0.4933, 0.6702], ["O", 0.9518, 0.2826, 0.6848], ["Y", 0.7261, 0.4982, 0.8801], ["Hf", 0.7674, 0.4152, 0.614], ["Hf", 0.2423, 0.7858, 0.827], ["O", 0.0864, 0.4381, 0.7474], ["O", 0.3363, 0.227, 0.5157], ["Hf", 0.0378, 0.7685, 0.6346], ["O", 0.4426, 0.094, 0.7445], ["O", 0.0352, 0.604, 0.6541], ["O", 0.8848, 0.0781, 0.6467], ["Y", 0.4231, 0.2842, 0.7472], ["Y", 0.5674, 0.9384, 0.6074], ["O", 0.5807, 0.7419, 0.5886], ["Y", 0.2938, 0.977, 0.6523], ["Y", 0.7229, 0.6485, 0.7843], ["O", 0.3019, 0.6201, 0.8278], ["O", 0.4617, 0.6023, 0.6657], ["O", 0.0759, 0.6614, 0.9676], ["O", 0.8412, 0.3183, 0.4938], ["Y", 0.9672, 0.4711, 0.6946], ["O", 0.6023, 0.1413, 0.9727], ["O", 0.3917, 0.2632, 0.5909], ["O", 0.4037, 0.0786, 0.9179], ["O", 0.7892, 0.4812, 0.6718], ["Y", 0.0665, 0.2544, 0.6298], ["Y", 0.0384, 0.2419, 0.7493], ["Hf", 0.6966, 0.3312, 0.7724], ["O", 0.3167, 0.5855, 0.9381], ["O", 0.6379, 0.8822, 0.6666], ["Y", 0.0451, 0.8244, 0.9274], ["Hf", 0.5487, 0.996, 0.937], ["Y", 0.7485, 0.2357, 0.9385], ["O", 0.7223, 0.9475, 0.9461], ["O", 0.7154, 0.0531, 0.715], ["Hf", 0.4148, 0.1102, 0.5534], ["O", 0.213, 0.4069, 0.4982], ["O", 0.1947, 0.1665, 0.8786], ["Hf", 0.2999, 0.0231, 0.7721], ["Hf", 0.7775, 0.9905, 0.8808], ["O", 0.8658, 0.3379, 0.7598], ["O", 0.1965, 0.8074, 0.6571], ["O", 0.7338, 0.9201, 0.5732], ["O", 0.734, 0.4558, 0.8147], ["Y", 0.9041, 0.9938, 0.5831], ["Y", 0.4675, 0.5075, 0.816], ["O", 0.6538, 0.1357, 0.4825], ["O", 0.8782, 0.3426, 0.8837], ["O", 0.5195, 0.2855, 0.8098], ["O", 0.9353, 0.3951, 0.5994], ["O", 0.6493, 0.5818, 0.4855], ["Y", 0.23, 0.3006, 0.8282], ["O", 0.4941, 0.0765, 0.6567], ["O", 0.7074, 0.1751, 0.7951], ["O", 0.8109, 0.8188, 0.7666], ["O", 0.1314, 0.1767, 0.9733], ["O", 0.9739, 0.5607, 0.8736], ["O", 0.6687, 0.9809, 0.8258], ["O", 0.8938, 0.0411, 0.8371], ["O", 0.4207, 0.3559, 0.685], ["Y", 0.5303, 0.2517, 0.6367], ["Y", 0.802, 0.0071, 0.7763], ["O", 0.8666, 0.1036, 0.916], ["Hf", 0.5508, 0.9898, 0.7087], ["Y", 0.177, 0.7882, 0.7242], ["Y", 0.5243, 0.8516, 0.8261], ["O", 0.3585, 0.8495, 0.8671], ["Y", 0.9893, 0.1693, 0.8714], ["Y", 0.9571, 0.4637, 0.9327], ["Y", 0.1977, 0.553, 0.8855], ["Hf", 0.1968, 0.5427, 0.7769], ["O", 0.7302, 0.2473, 0.6315], ["O", 0.6575, 0.4016, 0.938], ["O", 0.1219, 0.7074, 0.7858], ["O", 0.853, 0.7759, 0.627], ["O", 0.7522, 0.6786, 0.8561], ["O", 0.4243, 0.0418, 0.8283], ["Y", 0.4932, 0.5747, 0.5966], ["O", 0.4552, 0.0071, 0.5074], ["Y", 0.7258, 0.1958, 0.5443]]}, "structure_after_r2scan": {"lattice_angstrom": [[11.782, 0.0, 0.0], [0.0, 11.782, 0.0], [0.0, 0.0, 32.022]], "sites_fractional": [["Ga", 0.0217, 0.0198, 0.4674], ["In", 0.2448, 0.239, 0.4586], ["Ga", 0.1015, 0.4981, 0.4757], ["In", 0.2472, 0.7402, 0.4419], ["Ga", 0.5396, 0.0425, 0.4635], ["In", 0.7484, 0.241, 0.4454], ["Ga", 0.5122, 0.5042, 0.4769], ["In", 0.7294, 0.7236, 0.4578], ["As", 0.1145, 0.3717, 0.4126], ["As", 0.3981, 0.1316, 0.4143], ["As", 0.1128, 0.889, 0.4134], ["As", 0.4055, 0.6149, 0.4172], ["As", 0.6033, 0.3821, 0.4159], ["As", 0.8958, 0.1123, 0.4117], ["As", 0.6122, 0.8783, 0.4194], ["As", 0.8951, 0.622, 0.4184], ["Ga", 0.9982, 0.2493, 0.3668], ["In", 0.2595, 0.0086, 0.3684], ["Ga", 0.9924, 0.7481, 0.3687], ["In", 0.2525, 0.4985, 0.3688], ["Ga", 0.501, 0.2547, 0.3671], ["In", 0.748, 0.9932, 0.3687], ["Ga", 0.5045, 0.7535, 0.3686], ["In", 0.7528, 0.5053, 0.3707], ["As", 0.1151, 0.125, 0.3219], ["As", 0.385, 0.375, 0.3219], ["As", 0.1151, 0.625, 0.3219], ["As", 0.385, 0.875, 0.3219], ["As", 0.6151, 0.125, 0.3219], ["As", 0.885, 0.375, 0.3219], ["As", 0.6151, 0.625, 0.3219], ["As", 0.885, 0.875, 0.3219], ["Ga", 0.0, 0.0, 0.2759], ["In", 0.25, 0.25, 0.2759], ["Ga", 0.0, 0.5, 0.2759], ["In", 0.25, 0.75, 0.2759], ["Ga", 0.5, 0.0, 0.2759], ["In", 0.75, 0.25, 0.2759], ["Ga", 0.5, 0.5, 0.2759], ["In", 0.75, 0.75, 0.2759], ["As", 0.1151, 0.375, 0.23], ["As", 0.385, 0.125, 0.23], ["As", 0.1151, 0.875, 0.23], ["As", 0.385, 0.625, 0.23], ["As", 0.6151, 0.375, 0.23], ["As", 0.885, 0.125, 0.23], ["As", 0.6151, 0.875, 0.23], ["As", 0.885, 0.625, 0.23], ["Ga", 0.0, 0.25, 0.184], ["In", 0.25, 0.0, 0.184], ["Ga", 0.0, 0.75, 0.184], ["In", 0.25, 0.5, 0.184], ["Ga", 0.5, 0.25, 0.184], ["In", 0.75, 0.0, 0.184], ["Ga", 0.5, 0.75, 0.184], ["In", 0.75, 0.5, 0.184], ["As", 0.1151, 0.125, 0.138], ["As", 0.385, 0.375, 0.138], ["As", 0.1151, 0.625, 0.138], ["As", 0.385, 0.875, 0.138], ["As", 0.6151, 0.125, 0.138], ["As", 0.885, 0.375, 0.138], ["As", 0.6151, 0.625, 0.138], ["As", 0.885, 0.875, 0.138], ["Ga", 0.0011, 0.9996, 0.0936], ["In", 0.251, 0.2519, 0.0892], ["Ga", 0.9987, 0.498, 0.0931], ["In", 0.2526, 0.7506, 0.0907], ["Ga", 0.4996, 0.9995, 0.0912], ["In", 0.7448, 0.2558, 0.0899], ["Ga", 0.4916, 0.5066, 0.0903], ["In", 0.7524, 0.7451, 0.0936], ["As", 0.1187, 0.3915, 0.0448], ["As", 0.3744, 0.1117, 0.0423], ["As", 0.107, 0.8729, 0.0456], ["As", 0.3791, 0.6317, 0.04], ["As", 0.6035, 0.3812, 0.044], ["As", 0.8905, 0.1244, 0.0479], ["As", 0.6281, 0.8796, 0.0495], ["As", 0.8595, 0.5948, 0.0478], ["Ga", 0.0046, 0.2519, 0.0041], ["In", 0.2084, 0.0196, 0.9939], ["Ga", 0.9746, 0.7306, 0.0134], ["In", 0.2027, 0.5488, 0.9902], ["Ga", 0.4955, 0.242, 0.0], ["In", 0.7943, 0.9673, 0.0041], ["Ga", 0.5071, 0.7701, 0.0011], ["In", 0.6888, 0.5279, 0.9886], ["O", 0.915, 0.095, 0.7309], ["Y", 0.0889, 0.5073, 0.5922], ["O", 0.7051, 0.3733, 0.5551], ["Y", 0.0187, 0.9995, 0.6821], ["O", 0.2657, 0.6185, 0.7264], ["O", 0.5371, 0.4208, 0.7558], ["O", 0.133, 0.3938, 0.6537], ["O", 0.7598, 0.5711, 0.5783], ["O", 0.5992, 0.6769, 0.9688], ["O", 0.3058, 0.4201, 0.7774], ["Hf", 0.7988, 0.1844, 0.6838], ["O", 0.5199, 0.5315, 0.8748], ["Hf", 0.2902, 0.0006, 0.8802], ["O", 0.3724, 0.9811, 0.5907], ["O", 0.8889, 0.856, 0.8909], ["O", 0.0365, 0.2506, 0.8217], ["O", 0.8174, 0.7216, 0.5178], ["O", 0.182, 0.9704, 0.8282], ["Y", 0.4425, 0.4698, 0.9289], ["O", 0.1163, 0.7513, 0.8735], ["O", 0.2243, 0.1863, 0.7714], ["O", 0.5186, 0.678, 0.7957], ["Y", 0.014, 0.2837, 0.5194], ["Y", 0.2333, 0.2775, 0.935], ["O", 0.0502, 0.6914, 0.5734], ["Hf", 0.745, 0.742, 0.5767], ["Y", 0.9429, 0.7145, 0.8386], ["Y", 0.7368, 0.7704, 0.9249], ["O", 0.471, 0.8992, 0.971], ["O", 0.3108, 0.8363, 0.7729], ["Y", 0.4583, 0.7306, 0.7274], ["O", 0.6097, 0.8895, 0.8917], ["O", 0.5715, 0.1209, 0.5756], ["O", 0.4423, 0.4749, 0.527], ["O", 0.0331, 0.9254, 0.6128], ["O", 0.1499, 0.1097, 0.6546], ["Y", 0.5919, 0.4875, 0.6929], ["O", 0.2979, 0.5018, 0.5967], ["O", 0.8906, 0.8269, 0.9782], ["Y", 0.9362, 0.4258, 0.8275], ["O", 0.1401, 0.3254, 0.5704], ["O", 0.993, 0.4887, 0.5188], ["O", 0.5829, 0.4417, 0.6252], ["O", 0.9187, 0.1743, 0.5604], ["Y", 0.7957, 0.4928, 0.5162], ["O", 0.1001, 0.1472, 0.4836], ["O", 0.5561, 0.8835, 0.7574], ["Hf", 0.5376, 0.1372, 0.8367], ["O", 0.1847, 0.9548, 0.9307], ["O", 0.1367, 0.65, 0.4793], ["O", 0.3047, 0.3949, 0.8856], ["O", 0.1229, 0.4288, 0.9401], ["Y", 0.7732, 0.7686, 0.6917], ["O", 0.8935, 0.3164, 0.9711], ["O", 0.4115, 0.8756, 0.6885], ["O", 0.1723, 0.9712, 0.727], ["O", 0.9772, 0.813, 0.693], ["O", 0.3907, 0.317, 0.9669], ["Y", 0.0032, 0.7449, 0.5134], ["O", 0.8868, 0.5861, 0.7966], ["O", 0.1256, 0.4558, 0.8292], ["O", 0.7949, 0.5922, 0.9397], ["O", 0.9798, 0.9313, 0.5122], ["Hf", 0.3084, 0.3681, 0.5511], ["O", 0.6412, 0.6538, 0.7204], ["O", 0.689, 0.3137, 0.7083], ["O", 0.6455, 0.1351, 0.8872], ["Y", 0.2874, 0.4892, 0.6709], ["O", 0.9431, 0.2846, 0.6873], ["Y", 0.7002, 0.5151, 0.881], ["Hf", 0.7606, 0.4275, 0.6148], ["Hf", 0.2324, 0.7791, 0.8262], ["O", 0.0716, 0.4403, 0.7439], ["O", 0.332, 0.2207, 0.5149], ["Hf", 0.0337, 0.7641, 0.6323], ["O", 0.4149, 0.0868, 0.739], ["O", 0.0725, 0.6041, 0.6535], ["O", 0.8903, 0.0893, 0.6424], ["Y", 0.404, 0.2782, 0.7474], ["Y", 0.5663, 0.9357, 0.6084], ["O", 0.5788, 0.7401, 0.5893], ["Y", 0.2899, 0.98, 0.6521], ["Y", 0.7129, 0.6556, 0.7866], ["O", 0.288, 0.6166, 0.8271], ["O", 0.4482, 0.598, 0.6656], ["O", 0.0641, 0.6628, 0.9701], ["O", 0.8402, 0.3142, 0.4939], ["Y", 0.971, 0.47, 0.685], ["O", 0.6004, 0.1542, 0.9714], ["O", 0.3903, 0.2593, 0.5893], ["O", 0.4224, 0.079, 0.906], ["O", 0.7842, 0.5124, 0.6699], ["Y", 0.049, 0.2447, 0.6273], ["Y", 0.0216, 0.2447, 0.7519], ["Hf", 0.6934, 0.3384, 0.7713], ["O", 0.3031, 0.587, 0.9394], ["O", 0.643, 0.8828, 0.6681], ["Y", 0.0445, 0.825, 0.9298], ["Hf", 0.5545, 0.0095, 0.9372], ["Y", 0.7522, 0.2506, 0.9305], ["O", 0.7305, 0.9706, 0.9444], ["O", 0.6915, 0.0743, 0.7136], ["Hf", 0.4144, 0.1052, 0.5525], ["O", 0.2121, 0.4032, 0.4975], ["O", 0.2025, 0.1605, 0.8801], ["Hf", 0.2806, 0.0215, 0.7717], ["Hf", 0.7703, 0.0001, 0.8757], ["O", 0.8614, 0.328, 0.7734], ["O", 0.1865, 0.8208, 0.6569], ["O", 0.7341, 0.9189, 0.5742], ["O", 0.686, 0.4687, 0.8137], ["Y", 0.9043, 0.9969, 0.5788], ["Y", 0.4584, 0.5072, 0.8135], ["O", 0.6549, 0.1333, 0.4852], ["O", 0.8374, 0.3817, 0.8874], ["O", 0.4375, 0.2682, 0.8211], ["O", 0.9334, 0.4118, 0.6105], ["O", 0.6469, 0.5805, 0.4851], ["Y", 0.2363, 0.2985, 0.8298], ["O", 0.4906, 0.0756, 0.6552], ["O", 0.643, 0.1931, 0.7923], ["O", 0.7963, 0.8139, 0.7597], ["O", 0.1212, 0.1712, 0.9769], ["O", 0.9841, 0.5673, 0.879], ["O", 0.6533, 0.9921, 0.8248], ["O", 0.8826, 0.0134, 0.8269], ["O", 0.4156, 0.3508, 0.6838], ["Y", 0.5248, 0.2506, 0.635], ["Y", 0.7739, 0.9956, 0.7706], ["O", 0.8746, 0.1211, 0.9005], ["Hf", 0.5393, 0.9876, 0.708], ["Y", 0.161, 0.7825, 0.7231], ["Y", 0.5171, 0.8538, 0.827], ["O", 0.3513, 0.8421, 0.8656], ["Y", 0.0189, 0.1063, 0.8588], ["Y", 0.9419, 0.4779, 0.937], ["Y", 0.1832, 0.5526, 0.8862], ["Hf", 0.18, 0.5383, 0.7763], ["O", 0.7261, 0.2518, 0.628], ["O", 0.6351, 0.4115, 0.939], ["O", 0.1055, 0.7058, 0.7867], ["O", 0.8503, 0.7579, 0.6249], ["O", 0.7426, 0.6932, 0.8576], ["O", 0.4084, 0.0256, 0.824], ["Y", 0.482, 0.5767, 0.5978], ["O", 0.4558, 1.0, 0.5072], ["Y", 0.7275, 0.201, 0.5482]]}, "definitions": "The barrier for holes is the channel's valence edge less the insulator's, and that for electrons is the insulator's conduction edge less the channel's. By our own rule, the glass's valence edge passes over one filled level for every 20 anions, which in oxides usually puts it 0.2 to 0.7 eV under the highest, and with nitrogen can put it further. Its conduction edge passes over up to as many empty levels that are spread over fewer than ten atoms.", "run_times": ["r²SCAN and HSE06 on the channel's crystal in our DFT code (8 atoms): 279 s on 16 vCPUs (AMD EPYC).", "melt, quench and vibrations of the glass with PET-MAD, 6 runs (98 atoms): 1,055 to 2,148 s each on 4 vCPUs (AMD EPYC, Intel Xeon).", "r²SCAN relaxation of the glass in our DFT code, 6 runs (98 atoms): 150 to 453 s each on 16 vCPUs (AMD EPYC, Intel Xeon).", "levels of the glass in our DFT code, once with HSE06 and twice with dielectric-dependent PBE0, 6 runs (98 atoms): 297 to 705 s each on 16 vCPUs (AMD EPYC, Intel Xeon).", "melt and quench of the insulator on the channel with PET-MAD, 10 runs (235 atoms): 661 to 1,618 s each on 16 vCPUs (AMD EPYC, Intel Xeon).", "r²SCAN relaxation of the stack in our DFT code, 10 runs (235 atoms): 363 to 950 s each on 16 vCPUs (AMD EPYC, Intel Xeon)."]}